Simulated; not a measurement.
{"step": "Al(CH3CH(CH2)CH3)2* + TaI5* → Al(CH3CH(CH2)CH3)2I* + TaI4*", "abbreviations": {"CH3CH(CH2)CH3": "isobutyl, C4H9"}, "face": "Al₃Ta(110)", "about": "Part of a network of reactions for the thermal atomic layer deposition of Al3Ta on itself. The slab was cut from the crystal at rev-vdW-DF2's lattice (a = 3.846, c = 8.550 Å), and is 8.1 Å thick, with its lowest 57% of atoms held and Al outermost. In rev-vdW-DF2 it had the lowest surface energy of 23 endings of 9 low-index faces that aren't polar, each in its smallest cell, at chemical potentials midway between those of the film's equilibria with its two neighbouring solids. In rev-vdW-DF2's tests of this slab with Cl, CO and an adatom, a finer k-mesh than the energies' moved an energy of adsorption by up to 0.01 eV (0.7%), a wider cell (where the site was the same) by 0.01 eV (0.6%), and more held layers by 0.04 eV (2.3%), where the percentages are of those energies' mean size.", "method": "Plane-wave PAW DFT in our DFT code. rev-vdW-DF2 made the structures and vibrations, from starts that learned potentials proposed, and r²SCAN+rVV10, optB88-vdW and RPBE are single points on those structures. optB88-vdW is close kin to rev-vdW-DF2, so their agreement shows little, and RPBE has no dispersion, so it binds large fragments too weakly. A star marks what is adsorbed. Each fragment is alone in its cell on a clean face, where a film that grows is crowded and rough. Energies are electronic, with no zero-point energy unless they say so. The slab is Al88Ta24, with its lowest 64 atoms held, in a cell of 1.86 nm² by 27.5 Å, with a dipole correction. Its k-mesh is 2×2 shifted for structures and 3×3 shifted for energies, which are extrapolated from a Gaussian smearing of 0.2 eV. Each energy had a search for lower electronic states. rev-vdW-DF2's also tested for a magnet, and the other methods have spin only where it found one. Wavenumbers are with the slab held still, so by the reduced mass the stretch of a bond to one of its atoms is too low, by up to about half where that atom is much the lighter. Reactants and products are each at their lowest found, and apart, from runs that aren't among those timed here. For a metal complex that any cycle doses, a whole silane, H2, O2, O3 and N2O, that is only among the forms in which it lands from the gas. Atoms count as bonded within 1.22 times the sum of their covalent radii plus 0.1 Å, and hollows of different stacking aren't told apart.", "search": "The learned potential PET-MAD began 18 scans and 40 guesses with the bonds half made, and refined the lowest, which it also tried at 24 other places. Another learned potential climbed from 32 copies of the lowest tops. DFT tried 3 of the lowest paths, and a lower one may exist. Moves between sites and conformers are taken to be faster than the step. One calculator jumped between all these structures, which is the likely cause of any warning on its trajectory's energy.", "known_errors": ["Against 15 barriers of small molecules on Ru, Rh, Ir and NiAl, derived from measurements (three are those of functionals that match molecular beams, one of them RPBE), the mean absolute error was 0.41 eV (46% of the mean size) in rev-vdW-DF2, 0.50 (55%) in r²SCAN+rVV10, 0.35 (39%) in optB88-vdW and 0.16 (18%) in RPBE. On average rev-vdW-DF2 put the 7 from the gas 0.56 eV (77%) too low, the 5 splittings on the surface 0.29 eV (31%) too low and the 3 recombinations 0.28 eV (22%) too high. In rev-vdW-DF2, 29 differences between them of over 0.2 eV (0.87 on average) were 58% off, and 86% had the right sign. So rev-vdW-DF2 missed our pass mark (0.2 eV and 25%, with differences under 50% off and 85% right in sign). RPBE met it. Trends between faces are barely tested. No measured case had a halogen, a precursor or a large ligand, or was on Mo or a silicide.", "In all 26 whole reactions that were checked against tabulated enthalpies (of metal halides, carbonyls and RuO₄), all four methods put the way from the gaseous precursor to the film too far uphill, by a mean 1.6 to 1.9 eV a molecule (47% to 57% of the mean size). Their spread doesn't show this error, and how it's shared among the steps is unknown.", "A random 162 steps were searched again on PET-MAD alone, about three times as hard and from another seed. In rev-vdW-DF2 its top was over 0.1 eV lower (about 14% of a typical barrier) in 24, and that much higher in 11. Only 10 of the lower ones were converged saddles that lead to the products, and those were at most 0.5 eV lower.", "As a test of the program alone, VASP made r²SCAN+rVV10 single points on the same structures for 1099 steps of smaller fragments without spin. Its barriers differed from our DFT code's by a mean 0.004 eV (0.6% of their mean size), and by at most 0.03."], "outcome": "The top is a saddle that was converged on DFT's forces, with a negative curvature along its mode. DFT relaxations from its two sides gave the structures before and after it. Those could stop at 0.05 eV/Å, so either may be a shelf and no true minimum.", "top_above_the_reactants_eV": {"rev-vdW-DF2": -0.19, "r²SCAN+rVV10": -0.17, "optB88-vdW": -0.18, "RPBE": 0.17, "range": "0.36 eV, 203% of their mean size (0.02 eV without RPBE)"}, "reaction_energy_eV": {"rev-vdW-DF2": -1.42, "r²SCAN+rVV10": -1.38, "optB88-vdW": -1.37, "RPBE": -1.39, "range": "0.05 eV, 4% of their mean size (0.05 eV without RPBE)", "signs": "agree"}, "rates": {"about": "By transition-state theory, at kT/h over the highest in free energy of the top and the two sides, with no tunnelling, diffusion or count of equivalent paths. Where two fragments meet, a constant is per site, and is to be multiplied by both coverages. The adsorbate's atoms vibrate harmonically on a rigid slab, with imaginary modes and those under 50 cm⁻¹ raised to that, which understates the entropy of what is loosely bound.", "°C": [200, 300, 400], "forward": {"rev-vdW-DF2_zero_point_change_to_the_top_eV": 0.01, "rev-vdW-DF2_prefactor_over_the_top_at_300_°C_per_s": "5.2e+11", "log10_rate_constant_per_s": {"rev-vdW-DF2": [13.0, 13.1, 13.0], "r²SCAN+rVV10": [13.0, 13.1, 12.9], "optB88-vdW": [13.0, 13.1, 12.9], "RPBE": [9.8, 10.1, 10.4], "range": [3.2, 3.0, 2.6], "range_without_RPBE": [0.0, 0.0, 0.1]}}, "backward": {"rev-vdW-DF2_zero_point_change_to_the_top_eV": -0.02, "rev-vdW-DF2_prefactor_over_the_top_at_300_°C_per_s": "1.7e+12", "log10_rate_constant_per_s": {"rev-vdW-DF2": [-1.3, 1.3, 3.1], "r²SCAN+rVV10": [-0.9, 1.7, 3.3], "optB88-vdW": [-0.7, 1.8, 3.5], "RPBE": [-4.2, -1.3, 0.7], "range": [3.5, 3.1, 2.8], "range_without_RPBE": [0.6, 0.5, 0.4]}}}, "in_rev-vdW-DF2": {"apart": {"Al(CH3CH(CH2)CH3)2*": "Al to 3 Al and 1 Ta", "TaI5*": "Ta to 3 Al and 1 Ta; I to 2 Al (×2); I to 1 Al (×2)", "Al(CH3CH(CH2)CH3)2I*": "Al to 3 Al and 1 Ta; C to 1 Al; I to 1 Al", "TaI4*": "Ta to 4 Al and 1 Ta; I to 2 Al (×2); I to 1 Al (×2)"}, "along_the_path": {"before": {"eV_against_the_top_on_the_structures_mesh": -0.09, "parting_Ta28–I31_Å": 2.98, "forming_Al1–I31_Å": 4.38, "bonded": "Al to 3 Al and 1 Ta; C to 1 Al; Ta to 3 Al and 1 Ta; I to 2 Al (×2); I to 1 Al (×2)"}, "top": {"eV_against_the_top_on_the_structures_mesh": 0.0, "parting_Ta28–I31_Å": 3.44, "forming_Al1–I31_Å": 3.74, "bonded": "Al to 3 Al and 1 Ta; C to 1 Al; Ta to 3 Al and 1 Ta; I to 2 Al (×3); I to 1 Al"}, "after": {"eV_against_the_top_on_the_structures_mesh": -1.0, "parting_Ta28–I31_Å": 6.38, "forming_Al1–I31_Å": 2.87, "bonded": "Al to 2 Al and 1 Ta; Ta to 5 Al and 1 Ta; I to 2 Al (×2); I to 1 Al (×3)"}}, "at_the_top": {"bonds_to_the_slab_Å": {"Al1–Al(s)": [2.62, 2.94, 3.1], "Al1–Ta(s)": [2.72], "C2–Al(s)": [2.26], "Ta28–Al(s)": [2.74, 3.02, 3.2], "Ta28–Ta(s)": [2.89], "I29–Al(s)": [2.77, 2.83], "I30–Al(s)": [2.85, 3.07], "I31–Al(s)": [2.73, 3.15], "I32–Al(s)": [2.66]}, "own_bonds_Å": {"Al1–C2": 2.2, "C2–C5": 1.55, "C5–C7": 1.53, "C5–C11": 1.53, "Al1–C15": 2.0, "C15–C18": 1.54, "C18–C20": 1.53, "C18–C24": 1.53, "Ta28–I29": 3.1, "Ta28–I30": 2.95, "Ta28–I31": 3.44, "Ta28–I32": 2.94, "Ta28–I33": 2.96}, "bader_charge_e": -2.5, "bader_charges_e": {"Al1": 1.32, "C2": -0.87, "C5": 0.07, "C7": 0.01, "C11": 0.03, "C15": -0.67, "C18": 0.07, "C20": 0.01, "C24": 0.02, "Ta28": 0.66, "I29": -0.63, "I30": -0.56, "I31": -0.61, "I32": -0.59, "I33": -0.5}, "work_function_eV": {"clean": 4.01, "with_it": 4.41}, "d_band_centre_of_the_bonded_atoms_when_clean_eV": 0.47, "largest_move_of_a_slab_atom_Å": 0.21, "wavenumbers_cm-1": "40i 23 28 32 33 40 52 57 59 61 66 72 74 79 80 83 85 96 101 105 110 114 115 120 124 133 140 155 180 209 217 232 239 250 270 296 354 362 381 393 425 504 542 618 658 796 800 888 896 921 931 939 942 984 989 1043 1044 1138 1143 1157 1161 1172 1189 1272 1278 1299 1312 1345 1346 1359 1362 1370 1383 1420 1425 1431 1434 1444 1446 1448 1448 2652 2855 2885 2889 2908 2911 2914 2927 2930 2946 2971 2973 2991 2994 2995 2998 3001 3004", "structure_Å": "Al1 0.00 0.00 1.47; C2 -1.90 -0.60 2.40; H3 -1.96 0.43 2.81; H4 -2.97 -0.81 2.19; C5 -1.48 -1.60 3.51; H6 -0.39 -1.58 3.65; C7 -1.87 -3.03 3.13; H8 -1.53 -3.75 3.90; H9 -2.96 -3.12 3.03; H10 -1.41 -3.35 2.17; C11 -2.12 -1.21 4.84; H12 -1.83 -1.90 5.64; H13 -1.82 -0.19 5.14; H14 -3.22 -1.22 4.76; C15 1.00 0.73 3.04; H16 0.64 0.31 3.99; H17 2.03 0.34 2.92; C18 1.04 2.26 3.16; H19 1.29 2.70 2.15; C20 -0.30 2.85 3.58; H21 -1.10 2.60 2.86; H22 -0.26 3.95 3.65; H23 -0.60 2.46 4.57; C24 2.17 2.73 4.09; H25 2.01 2.34 5.11; H26 3.15 2.36 3.74; H27 2.21 3.83 4.15; Ta28 5.29 -3.56 1.67; I29 5.53 -6.55 2.45; I30 8.05 -3.89 2.64; I31 2.00 -2.98 2.50; I32 5.33 -0.82 2.72; I33 4.82 -3.89 4.58; Ta(s) 0.41 0.02 -1.22; Al(s) 0.18 -2.52 -0.03; Al(s) 0.66 2.61 -0.06; Al(s) -2.10 -0.88 0.17; Ta(s) 4.72 -3.36 -1.15; Al(s) 4.92 -0.80 0.09; Al(s) 4.37 -5.91 0.02; Al(s) 7.20 -2.41 0.09; Al(s) 6.61 -7.57 0.04; Al(s) 9.26 -4.21 0.09; Al(s) 2.30 -4.19 0.08"}}, "notes": ["Whatever has over nine atoms other than H is in a wider cell than the rest. Each energy is taken against its own cell's clean slab.", "In rev-vdW-DF2, r²SCAN+rVV10, optB88-vdW the top lies below the reactants or the products, so the barrier is only the rise to the higher of those."], "notes_on_the_results": {"doubts": ["The minimum just before the top, with the reactants side by side, lies 0.29 eV below them apart, so the barrier from there is that much higher."]}, "run_times": ["a search for a fragment's poses with the learned potential PET-MAD (139 atoms): 1,029 s on 16 vCPUs (AMD EPYC).", "a search for a step's saddles with the learned potential PET-MAD (145 atoms): 3,022 s on 16 vCPUs (AMD EPYC).", "rev-vdW-DF2 search for a saddle and its ends in our DFT code, with the learned potential PET-MAD choosing the steps (145 atoms): 1,693 s on 16 vCPUs (AMD EPYC).", "rev-vdW-DF2 relaxation of a slab in our DFT code (112 atoms): 74 s on 16 vCPUs (AMD EPYC).", "rev-vdW-DF2 single point on a slab in our DFT code, with a search for lower electronic states, 2 runs (112 atoms): 42 to 577 s each on 16 vCPUs (AMD EPYC).", "r²SCAN+rVV10 single point on a slab in our DFT code, with a search for lower electronic states, 2 runs (112 to 145 atoms): 257 to 285 s each on 16 vCPUs (AMD EPYC).", "optB88-vdW single point on a slab in our DFT code, with a search for lower electronic states, 2 runs (112 to 145 atoms): 103 to 347 s each on 16 vCPUs (AMD EPYC, Intel Xeon).", "RPBE single point on a slab in our DFT code, with a search for lower electronic states, 2 runs (112 to 145 atoms): 89 to 302 s each on 16 vCPUs (Intel Xeon).", "searches for saddles and their ends with a learned potential, and not DFT (145 atoms): 36 s on one shared H100.", "a run of our DFT code that needed more memory (145 atoms): 325 s on 16 vCPUs (AMD EPYC).", "rev-vdW-DF2 single point on a slab in our DFT code, with a search for lower electronic states (145 atoms): 501 s on 32 vCPUs (Intel Xeon).", "rev-vdW-DF2 force constants of an adsorbate by finite differences in our DFT code, 6 runs (145 atoms): 1,093 to 2,382 s each on 16 vCPUs (AMD EPYC, Intel Xeon)."]}